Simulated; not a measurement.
{"formula": "Ra3MnTa2O9", "space_group": "P-3m1", "property": "altermagnetism and spin splitting", "method": {"name": "r²SCAN+U (U = 1.7 eV on Mn)", "program": "dft", "known_error": "Its classing of a given order agreed with a second analysis for all 137 antiferromagnets in our tests, so it is as sure as the calculated order and structure."}, "notes": ["These values belong to the calculated collinear order, which may well not be the real one, and another order would have others.", "The values leave out spin–orbit coupling.", "The remaining notes are on the crystal's structure and ground state.", "Nearly all the compounds of Ra from which the hull is built are copies of like elements' compounds, so a missing competing phase is likelier than usual.", "In our tests on oxides of divalent Mn or Ni, the gap in r²SCAN with a U was mostly too narrow, by up to 1.8 eV.", "r²SCAN+U can choose the wrong magnetic order, or give one to a crystal that really has none."], "structure": {"cell": {"a": 5.902, "c": 7.262}, "sites": [["Ra", "1a", 0, 0, 0], ["Ra", "2d", "1/3", "2/3", 0.337], ["Mn", "1b", 0, 0, 0.5], ["Ta", "2d", "1/3", "2/3", 0.828], ["O", "3e", 0.5, 0, 0], ["O", "6i", 0.1757, 0.8243, 0.6817]], "relaxed_in": "r²SCAN+U (U = 1.7 eV on Mn)", "starting_structure": "a guess, made by putting other elements into another crystal's structure, with its cell estimated from like compounds, by learned potentials and a fit to DFT's volumes"}, "values": {"is_altermagnet": false, "largest_spin_moment_within_a_sphere_μB": 4.3}, "ground_state": {"method": "r²SCAN+U", "program": "dft", "energy_above_hull_meV_per_atom": 0, "magnetic_order": "antiferromagnetic"}, "notes_on_the_results": {"notes": ["In the calculated order, spins are opposed in 2/3 of the Mn–Mn pairs at 5.90 Å and in none at 7.26 Å. The real crystal's pattern can be another.", "It isn't an altermagnet, since a translation takes one spin's atoms to the other's, which makes the two spins' bands the same at every k-point. None of the orders that were searched is one."]}}